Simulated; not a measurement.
{"formula": "C14H18O4", "space_group": "P2_1", "property": "relaxed structure and formation energy", "method": {"name": "r²SCAN+rVV10", "program": "dft", "known_error": "On molecular and organic crystals with hydrogen in our tests, none with a Hubbard U, it put 14 formation energies 0.1 eV per atom below their measured enthalpies, and made volumes 5% too small, on average. Its competing phases and elements may have used any of our builds. Put on one zero, their energies agreed within 0.13 meV per atom in nine of ten, but about one magnetic run in fifty ended in another state."}, "notes": ["The hull is built from a list of measured and predicted phases of these elements, in the same method. Most of those were relaxed by a learned potential and then loosely by DFT, which in a few left the potential's cell as it was.", "The formation energy leaves out zero-point energy, which matters with so much hydrogen.", "The cohesive energy is relative to free atoms, and not to free molecules.", "An organic compound can lie far above the hull and still keep, since its bonds change only over high barriers.", "The groups are judged by their atoms' distances, and leave out bonds to metals.", "A label such as C1 counts that element's sites, in the structure's order.", "The formation energy is relative to graphite, H₂ molecules and O₂ molecules.", "Our list of phases has no other structure of this formula, so none was compared.", "In a crystal of molecules, the gap in r²SCAN+rVV10 was typically 35 to 45% narrower than by G₀W₀ in our tests."], "values": {"formation_energy_eV_per_atom": -0.245, "energy_above_hull_meV_per_atom": 200, "cohesive_energy_eV_per_atom": 4.73, "band_gap_eV": 3.36, "gap_is_direct": true, "least_direct_gap_eV": 3.36, "density_g_per_cm3": 1.35, "volume_Å3_per_atom": 8.56, "magnetic_order": "none", "covalent_groups_of_non_metals_per_formula_unit": {"C14H18O4": 1}, "dimensions_of_bonding": 0, "is_polar": true, "nearest_neighbours_Å": {"C–H": 1.08, "C–O": 1.21, "C–C": 1.39}, "neighbours": {"C1, C4 and C5": "2 H at 1.09 to 1.10 Å (107 to 108° apart) and 2 C at 1.51 to 1.53 Å (C–C–C 104 to 105°)", "C2": "1 H at 1.10 Å and 3 C (1 at 1.49 and 2 at 1.53 Å)", "C3, C11 and C12": "3 H at 1.09 Å and 1 O at 1.42 to 1.43 Å", "C6": "1 O at 1.21 Å and 2 C at 1.51 and 1.53 Å", "C7": "3 C (2 at 1.40 and 1 at 1.49 Å)", "C8, C9 and C14": "1 O at 1.36 Å and 2 C at 1.39 to 1.40 Å", "C10 and C13": "1 H at 1.08 Å and 2 C at 1.39 to 1.40 Å (C–C–C 118°)", "H1, H2, H3, H4, H5, H6, H7, H8, H9, H10, H11, H12, H13, H14, H15, H16, H17 and H18": "1 C at 1.08 to 1.10 Å", "O1, O3 and O4": "2 C at 1.36 to 1.43 Å (117 to 119° apart)", "O2": "1 C at 1.21 Å"}, "lowest_mixture_of_other_formulas": [{"formula": "CH4", "space_group": "I-43m", "share_of_atoms": 0.347, "formation_energy_eV_per_atom": -0.258, "structure_is_from": "the Materials Project"}, {"formula": "H2O", "space_group": "R-3", "share_of_atoms": 0.333, "formation_energy_eV_per_atom": -1.067, "structure_is_from": "the Materials Project"}, {"formula": "C", "share_of_atoms": 0.319}], "energy_above_that_mixture_meV_per_atom": 200}, "structure": {"cell": {"a": 8.07, "b": 9.519, "c": 8.171, "beta": 100.89}, "sites": [["C", "2a", 0.0288, 0, 0.1954], ["C", "2a", 0.0556, 0.9295, 0.9102], ["C", "2a", 0.0593, 0.6859, 0.482], ["C", "2a", 0.0768, 0.5459, 0.0951], ["C", "2a", 0.1337, 0.5347, 0.9268], ["C", "2a", 0.133, 0.9151, 0.0955], ["C", "2a", 0.1863, 0.9484, 0.8046], ["C", "2a", 0.1892, 0.8684, 0.6621], ["C", "2a", 0.3154, 0.0473, 0.8512], ["C", "2a", 0.3219, 0.8778, 0.5746], ["C", "2a", 0.3881, 0.3818, 0.5619], ["C", "2a", 0.4413, 0.1994, 0.0738], ["C", "2a", 0.4492, 0.0604, 0.7674], ["C", "2a", 0.4519, 0.9726, 0.6308], ["H", "2a", -0.01, 0.8294, 0.8769], ["H", "2a", 0.014, 0.9469, 0.31], ["H", "2a", 0.0159, 0.6472, 0.1035], ["H", "2a", 0.0602, 0.1298, 0.5381], ["H", "2a", 0.0733, 0.7397, 0.3675], ["H", "2a", 0.1013, 0.096, 0.233], ["H", "2a", 0.18, 0.5361, 0.2017], ["H", "2a", 0.1643, 0.6125, 0.5154], ["H", "2a", 0.1933, 0.6311, 0.8951], ["H", "2a", 0.2249, 0.4489, 0.9302], ["H", "2a", 0.2644, 0.4016, 0.5921], ["H", "2a", 0.3223, 0.8152, 0.4645], ["H", "2a", 0.3897, 0.2762, 0.5092], ["H", "2a", 0.3974, 0.2566, 0.1727], ["H", "2a", 0.4623, 0.6235, 0.8719], ["H", "2a", 0.449, 0.6345, 0.1947], ["H", "2a", 0.495, 0.2734, 0.9959], ["H", "2a", 0.486, 0.3891, 0.6739], ["O", "2a", 0.0537, 0.7827, 0.6138], ["O", "2a", 0.2552, 0.8439, 0.1517], ["O", "2a", 0.297, 0.1283, 0.9839], ["O", "2a", 0.4106, 0.4859, 0.4422]], "relaxed_in": "r²SCAN+rVV10", "before_relaxation": {"source": "a measured one from the Crystallography Open Database", "space_group": "P2_1", "cell": {"a": 8.157, "b": 9.742, "c": 8.34, "beta": 101.43}, "sites": [["C", "2a", 0.0361, 0, 0.1863], ["C", "2a", 0.0622, 0.9274, 0.9069], ["C", "2a", 0.0626, 0.6894, 0.4867], ["C", "2a", 0.0682, 0.5427, 0.1006], ["C", "2a", 0.1255, 0.5328, 0.936], ["C", "2a", 0.1373, 0.913, 0.0901], ["C", "2a", 0.1929, 0.9461, 0.8046], ["C", "2a", 0.1945, 0.8678, 0.6647], ["C", "2a", 0.3203, 0.0436, 0.8487], ["C", "2a", 0.3226, 0.88, 0.5757], ["C", "2a", 0.3943, 0.3908, 0.5649], ["C", "2a", 0.4412, 0.206, 0.0546], ["C", "2a", 0.4495, 0.059, 0.7639], ["C", "2a", 0.4493, 0.9741, 0.6289], ["H", "2a", 0.0004, 0.8406, 0.8706], ["H", "2a", 0.0117, 0.9485, 0.2813], ["H", "2a", 0.0175, 0.6334, 0.1131], ["H", "2a", 0.0377, 0.1316, 0.5298], ["H", "2a", 0.0634, 0.743, 0.3874], ["H", "2a", 0.0969, 0.0853, 0.2261], ["H", "2a", 0.1633, 0.5282, 0.1931], ["H", "2a", 0.1625, 0.6312, 0.5102], ["H", "2a", 0.1744, 0.6207, 0.9087], ["H", "2a", 0.2091, 0.4588, 0.9382], ["H", "2a", 0.2855, 0.4045, 0.5956], ["H", "2a", 0.3227, 0.8252, 0.4815], ["H", "2a", 0.3986, 0.2987, 0.5184], ["H", "2a", 0.4119, 0.2565, 0.1466], ["H", "2a", 0.4604, 0.6487, 0.906], ["H", "2a", 0.4649, 0.6252, 0.2034], ["H", "2a", 0.4661, 0.2712, 0.9732], ["H", "2a", 0.4834, 0.4002, 0.662], ["O", "2a", 0.062, 0.7803, 0.6209], ["O", "2a", 0.2545, 0.8405, 0.1477], ["O", "2a", 0.3052, 0.1217, 0.9822], ["O", "2a", 0.4166, 0.4916, 0.4457]]}}, "measured": ["Measured at 100 K: a = 8.157 Å, b = 9.742 Å, c = 8.340 Å and β = 101.43° (Doran and Guiry, The Journal of organic chemistry, 2014; COD 4029944). The relaxed volume is 5.1% smaller. In the measured cell, the relaxed fractional coordinates put every atom but H within 0.18 Å of its measured place, and every H within 0.38 Å. A measured place of H is often rough, above all where it was found with X-rays, which hardly see H and put it too near the atom that it is bonded to."], "notes_on_the_results": {"notes": ["DFT reaches this structure both by itself and after a learned potential has taken the relaxation's first steps. No distortion of lower symmetry was looked for, except any that an order of spins or orbitals brings, so the crystal may be unstable against one.", "Its volume ends 5% smaller than in the measured structure from which it began. The calculation leaves out thermal and zero-point expansion.", "The strongest bonds, judged by their lengths, form separate C₁₄H₁₈O₄ groups, and the shortest contact between those is H–H at 2.06 Å. Between atoms other than H it is C–O at 3.18 Å.", "No moments survive from a start with parallel spins.", "The band gap is direct, at the zone-boundary point k = (0.5, 0, 0). Here k is in the reciprocal axes of the conventional cell."]}, "run_times": {"relaxation_and_ground_state": ["The learned potential PET-MAD, first guess at the structure, which DFT may not use (72 atoms): 56 s on 4 vCPUs (AMD EPYC).", "r²SCAN+rVV10 single point, 2 runs (72 atoms, 16 k-points, spin-polarised): 19 to 20 s each on 16 vCPUs (AMD EPYC).", "r²SCAN+rVV10 relaxation, 3 runs (72 atoms): from 32 s (60 k-points, 2 steps) to 52 s (16 k-points, 16 steps) on 16 vCPUs (AMD EPYC), summing to 1.9 min.", "r²SCAN+rVV10 single point with band energies, 3 runs (72 atoms, 16 k-points): from 20 s (bands at 17 k-points) to 65 s (bands at 69 k-points) on 16 vCPUs (AMD EPYC), summing to 1.8 min.", "Together these used 74 vCPU-minutes."]}}